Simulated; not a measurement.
{"material": "amorphous Hf₅₉La₂₄Al₁₇ oxide", "family": "amorphous high-κ oxides", "design": {"base": "Hf", "second": "Al", "second_percent": 17, "third": "La", "third_percent": 24, "fourth": null, "fourth_percent": 0, "nitrogen": 0}, "nominal_atomic_percent": {"Al": 6.08, "Hf": 21.11, "La": 8.59, "O": 64.22}, "method": "One cell of this glass, which learned potentials quenched from the melt and DFT then relaxed. One cell's values scatter about the glass's. Springs kept the hot anions from pairing. So fast a quench leaves more disorder than a real glass has, and the composition may really crystallise or unmix. VASP then calculated the cells in r²SCAN+rVV10 at one k-point, without spin. A cell counts as relaxed if no force is over 0.15 eV/Å. A learned potential proposes how the ions follow a strain or a field, and directions in which it slides are pinned. That can leave one cell's modulus a fifth too high. The moduli are Voigt's averages, an upper bound. Neighbours are counted within 1.32 times the cation's usual distance to its three nearest anions, and their means are over the cations. The mean bond length averages each kind of bond's median. The formation energy is from the elements' crystals and molecules, whose runs had their own cutoff and k-meshes, with no correction. The electrons' responses are plain r²SCAN's. The spectrum is of independent electrons on a finer mesh, with the empty bands raised by HSE06's shift. Tauc's line is fitted where α is 30,000 to 200,000 per cm, and no gap is given where it ends well below the cells' lowest transitions. The index is at 633 nm, from ε∞ in a finite field, with that spectrum's dispersion.", "check_against_measurements": {"summary": "Against measurements on dense films and bulk glasses of oxides and oxynitrides, this method's mean error, and its root-mean-square error in a change, were: density 1% low and 5% (45 cases); Young's modulus 18% low and 21% (29 cases); index 1% high and 3% (34 cases); dielectric constant κ 3% low and 37% (76 cases); Tauc gap 13% low and 23% (31 cases, and 1 with no value). Over amorphous materials of all sorts, they were 1% high and 2% for 50 bond lengths, and 1% high and 13% for 53 coordination numbers. No formation energy or thermal conductivity was compared.", "properties": {"density": {"bar": "met", "least_change_taken_as_resolved": "12%"}, "Young's modulus": {"bar": "missed, with an error in a change of 21% (23% among films), against a bar of 11% and 64% for predicting no change", "least_change_taken_as_resolved": "26%"}, "refractive index": {"bar": "missed, with an error in a change of 4.1% among films, against a bar of 3.5% and 19% for predicting no change", "least_change_taken_as_resolved": "7%"}, "dielectric constant κ": {"bar": "missed, with an error in a change of 37% (45% among films), against a bar of 15% and 90% for predicting no change", "least_change_taken_as_resolved": "57%"}, "Tauc gap": {"bar": "missed, with an error in a change of 23%, against a bar of 9% and 39% for predicting no change", "least_change_taken_as_resolved": "26%"}, "mean bond length": {"bar": "missed, with an error in a change of 2.7% among films, against a bar of 2% and 22% for predicting no change", "least_change_taken_as_resolved": "4%"}, "mean coordination number": {"bar": "missed, with an error in a change of 13% (15% among films), against a bar of 10% and 69% for predicting no change", "least_change_taken_as_resolved": "17%"}}}, "atoms_in_the_cell": {"Al": 7, "Hf": 21, "La": 9, "O": 66}, "density_g_per_cm3": 7.539, "youngs_modulus_gpa": 122.5, "mean_coordination": 6.162, "mean_bond_length_angstrom": 2.17, "formation_energy_ev_per_atom": -3.663, "bulk_modulus_gpa": 103.129, "shear_modulus_gpa": 47.042, "failures": [], "structure_from_the_learned_potential": {"cubic_cell_side_angstrom": 11.152, "positions_angstrom": {"Al": [[3.383, 10.718, 10.794], [10.204, 6.368, 7.725], [9.538, 8.731, 9.473], [10.685, 3.311, 0.501], [8.573, 4.892, 4.888], [9.953, 2.154, 5.864], [8.402, 4.526, 2.355]], "Hf": [[1.15, 3.007, 3.442], [10.47, 2.947, 8.736], [2.964, 5.647, 2.446], [4.91, 5.048, 8.943], [3.043, 8.09, 4.65], [10.815, 0.087, 10.129], [1.131, 5.702, 10.1], [5.045, 1.651, 7.951], [3.612, 7.733, 11.069], [3.11, 0.114, 4.896], [7.776, 4.239, 7.696], [1.975, 4.139, 6.9], [1.21, 8.191, 8.073], [4.448, 2.063, 2.438], [8.967, 9.707, 1.655], [9.052, 1.571, 2.777], [7.942, 0.155, 7.768], [2.096, 0.54, 7.892], [6.531, 2.474, 4.976], [5.182, 5.402, 5.654], [7.506, 7.518, 6.568]], "La": [[6.359, 7.157, 2.861], [1.322, 10.833, 1.946], [6.562, 10.233, 4.722], [2.916, 2.64, 10.624], [8.412, 6.117, 10.513], [10.492, 9.623, 5.065], [10.999, 6.716, 2.177], [4.63, 8.956, 7.972], [7.282, 2.08, 10.809]], "O": [[5.941, 3.388, 6.896], [4.493, 9.405, 10.226], [2.629, 7.928, 6.528], [3.327, 3.662, 1.949], [2.702, 9.365, 0.765], [7.686, 1.01, 4.048], [6.993, 4.463, 9.583], [6.44, 0.74, 9.043], [0.263, 1.163, 8.472], [3.754, 0.796, 1.018], [11.13, 3.122, 6.814], [7.551, 5.748, 1.488], [4.007, 0.225, 6.756], [1.461, 0.395, 6.019], [10.809, 7.077, 9.42], [6.534, 0.997, 6.462], [4.313, 9.632, 4.378], [2.457, 1.394, 3.449], [2.074, 3.951, 4.994], [5.522, 7.687, 5.978], [1.987, 6.387, 0.712], [4.951, 3.038, 9.501], [7.056, 5.885, 4.859], [4.163, 6.346, 4.119], [1.805, 9.748, 4.175], [0.832, 5.541, 7.876], [8.541, 2.344, 8.33], [7.77, 3.545, 3.632], [2.412, 9.784, 8.266], [1.85, 7.146, 3.357], [1.07, 4.766, 2.617], [8.502, 3.318, 5.901], [2.812, 2.527, 7.749], [9.967, 1.987, 10.529], [9.528, 4.82, 8.688], [10.015, 8.566, 2.952], [10.539, 5.176, 0.301], [3.022, 4.832, 9.786], [3.743, 0.698, 9.337], [8.314, 8.609, 5.158], [8.906, 8.356, 0.009], [1.636, 0.342, 10.621], [9.428, 0.509, 6.322], [8.625, 7.577, 8.376], [10.125, 11.075, 3.099], [10.714, 10.177, 0.634], [7.169, 9.225, 2.539], [0.716, 3.607, 10.135], [4.435, 6.799, 1.529], [5.139, 3.812, 4.393], [3.783, 5.161, 7.142], [11.098, 9.529, 8.996], [10.872, 7.795, 6.741], [10.509, 2.407, 4.198], [5.049, 6.833, 9.777], [6.991, 9.556, 7.273], [6.4, 5.8, 7.462], [8.957, 5.787, 6.463], [0.468, 2.264, 1.607], [8.915, 10.511, 9.372], [2.334, 7.363, 9.502], [6.06, 2.478, 1.49], [9.491, 5.393, 3.474], [9.079, 3.244, 1.387], [8.318, 0.489, 1.241], [5.002, 1.133, 4.193]]}}, "structure_relaxed_by_dft": {"cubic_cell_side_angstrom": 11.121, "positions_angstrom": {"Al": [[3.387, 10.695, 10.775], [10.166, 6.352, 7.707], [9.536, 8.695, 9.461], [10.662, 3.302, 0.494], [8.569, 4.858, 4.88], [9.936, 2.143, 5.839], [8.37, 4.513, 2.351]], "Hf": [[1.146, 2.993, 3.413], [10.434, 2.941, 8.708], [2.95, 5.631, 2.433], [4.892, 5.042, 8.919], [3.026, 8.057, 4.633], [10.773, 0.096, 10.095], [1.122, 5.69, 10.079], [5.025, 1.647, 7.928], [3.595, 7.709, 11.041], [3.098, 0.107, 4.882], [7.745, 4.224, 7.671], [1.964, 4.125, 6.876], [1.213, 8.166, 8.047], [4.443, 2.085, 2.46], [8.94, 9.699, 1.66], [8.993, 1.588, 2.765], [7.922, 0.159, 7.759], [2.086, 0.538, 7.882], [6.509, 2.452, 4.953], [5.156, 5.363, 5.628], [7.488, 7.489, 6.548]], "La": [[6.329, 7.158, 2.879], [1.307, 10.8, 1.94], [6.526, 10.199, 4.747], [2.906, 2.633, 10.609], [8.368, 6.109, 10.492], [10.475, 9.614, 5.057], [10.96, 6.694, 2.172], [4.634, 8.91, 7.982], [7.247, 2.059, 10.783]], "O": [[5.913, 3.393, 6.843], [4.498, 9.385, 10.225], [2.627, 7.902, 6.515], [3.305, 3.654, 1.917], [2.688, 9.34, 0.768], [7.649, 0.984, 4.04], [6.967, 4.466, 9.557], [6.416, 0.723, 9.022], [0.241, 1.157, 8.427], [3.765, 0.81, 1.018], [11.104, 3.124, 6.785], [7.527, 5.753, 1.508], [3.99, 0.235, 6.733], [1.442, 0.399, 6.001], [10.775, 7.078, 9.399], [6.523, 0.995, 6.456], [4.294, 9.592, 4.346], [2.456, 1.394, 3.44], [2.081, 3.935, 4.969], [5.512, 7.644, 5.927], [1.974, 6.388, 0.712], [4.943, 3.03, 9.473], [7.032, 5.809, 4.849], [4.136, 6.312, 4.1], [1.786, 9.714, 4.167], [0.827, 5.536, 7.855], [8.499, 2.325, 8.31], [7.773, 3.506, 3.624], [2.423, 9.75, 8.248], [1.83, 7.112, 3.348], [1.061, 4.747, 2.59], [8.488, 3.296, 5.892], [2.805, 2.522, 7.735], [9.924, 1.997, 10.495], [9.497, 4.807, 8.665], [10.027, 8.568, 2.94], [10.502, 5.161, 0.289], [3.021, 4.836, 9.779], [3.746, 0.687, 9.306], [8.291, 8.567, 5.132], [8.891, 8.331, 0.03], [1.637, 0.343, 10.558], [9.399, 0.503, 6.304], [8.6, 7.553, 8.359], [10.083, 11.064, 3.078], [10.687, 10.146, 0.621], [7.158, 9.217, 2.553], [0.718, 3.592, 10.096], [4.441, 6.76, 1.512], [5.104, 3.769, 4.334], [3.766, 5.134, 7.125], [11.076, 9.517, 8.962], [10.835, 7.772, 6.715], [10.475, 2.406, 4.172], [5.032, 6.85, 9.716], [6.972, 9.518, 7.241], [6.368, 5.785, 7.438], [8.932, 5.764, 6.446], [0.494, 2.246, 1.576], [8.89, 10.469, 9.352], [2.327, 7.338, 9.476], [6.074, 2.498, 1.535], [9.471, 5.373, 3.468], [9.062, 3.244, 1.38], [8.29, 0.502, 1.215], [4.981, 1.118, 4.199]]}}, "run_times": ["melt and quench on the learned potential PET-MAD-S 1.6 (with VASP's single points, to correct its pressure), 6 runs (98 to 103 atoms): 3,618 to 9,944 s each on 4 vCPUs (AMD EPYC, Intel Xeon).", "r²SCAN+rVV10 relaxation in VASP, 6 runs (98 to 103 atoms): 651 to 1,550 s each on 16 vCPUs (AMD EPYC).", "r²SCAN response to a field in VASP, 4 runs (98 to 103 atoms): 1,856 to 2,552 s each on 16 vCPUs (AMD EPYC).", "r²SCAN+rVV10 force constants in VASP, 4 runs (98 to 103 atoms): 1,028 to 1,394 s each on 16 vCPUs (AMD EPYC).", "r²SCAN+rVV10 elastic constants in VASP, 6 runs (98 to 103 atoms): 1,202 to 4,630 s each on 16 vCPUs (AMD EPYC, Intel Xeon).", "HSE06 levels in VASP, 4 runs (98 to 103 atoms): 217 to 456 s each on 16 vCPUs (AMD EPYC, Intel Xeon).", "r²SCAN optical spectrum in VASP, 4 runs (98 to 103 atoms): 873 to 1,263 s each on 16 vCPUs (AMD EPYC)."]}